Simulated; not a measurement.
{"formula": "NbOF3", "space_group": "P-1", "property": "spin–orbit splittings at the band edges", "method": {"name": "r²SCAN with spin–orbit coupling", "program": "dft", "known_error": "In our tests on 11 semiconductors with no atom heavier than tellurium, r²SCAN's split-off energies were typically 5% under the measured ones (in Carrier and Wei, arXiv:cond-mat/0403409), while its gaps are usually too narrow, and its spin splittings have had only one test against measurement (Sakano et al., arXiv:1205.3005)."}, "notes": ["The bands, and so the gap, were made self-consistent with spin–orbit coupling, with no atom moved.", "The crystal has an inversion, which with time reversal keeps every level twofold, so no band's spins are split.", "Coordinates of k are in the reciprocal axes of the conventional cell.", "The remaining notes are on the crystal's structure and ground state.", "In a wide-gap oxide of Ti, V, Nb, Ta, Mo or W, the gap in r²SCAN+rVV10 is typically 0 to 15% below the measured edge of absorption, by our tests."], "values": {"r²SCAN_gap_without_the_coupling_eV": 4.38, "r²SCAN_gap_with_the_coupling_eV": 4.37, "valence_top_at": "zone-boundary point k = (0, 0, 0.5)", "conduction_bottom_at": "near k = (0.25, −0.5, 0.5)", "valence_spin_splitting_meV": 0, "valence_spin_splitting_coefficient_α_eV_Å": 0, "conduction_spin_splitting_meV": 0, "conduction_spin_splitting_coefficient_α_eV_Å": 0}, "structure": {"cell": {"a": 6.024, "b": 7.624, "c": 8.673, "alpha": 101.67, "beta": 104.45, "gamma": 113.67}, "sites": [["Nb", "2i", 0.0125, 0.0351, 0.2068], ["Nb", "2i", 0.1537, 0.4075, 0.6302], ["O", "2i", 0.0585, 0.208, 0.7196], ["O", "2i", 0.0748, 0.2177, 0.4022], ["F", "2i", 0.0536, 0.1813, 0.0456], ["F", "2i", 0.1933, 0.621, 0.8015], ["F", "2i", 0.198, 0.6186, 0.488], ["F", "2i", 0.346, 0.0636, 0.2429], ["F", "2i", 0.3477, 0.0868, 0.8995], ["F", "2i", 0.5075, 0.4978, 0.6838]], "relaxed_in": "r²SCAN+rVV10", "starting_structure": "a calculated one from the Alexandria database"}, "ground_state": {"method": "r²SCAN+rVV10", "program": "dft", "energy_above_hull_meV_per_atom": 71, "magnetic_order": "none"}, "notes_on_the_results": {"notes": ["Without the coupling, neither edge is a threefold level that lies clear of the other bands, so no split-off energy is given.", "The remaining notes are on the crystal's structure and ground state.", "The crystal lies 71 meV per atom above another structure of this formula, one from our own calculations in space group Cmcm."]}, "run_times": {"this_property": ["r²SCAN single point (20 atoms, 36 k-points): 27 s on 4 vCPUs (Intel Xeon).", "r²SCAN single point (20 atoms, 120 k-points): 18 s on 16 vCPUs (Intel Xeon).", "r²SCAN single point with band energies, 2 runs (20 atoms, 36 k-points): 5 s (bands at 39 k-points) and 23 s (bands at 116 k-points) on 16 vCPUs.", "r²SCAN+SOC single point with band energies (20 atoms, 36 k-points, with a search for the band edges over many further k-points): 15 s on 16 vCPUs (AMD EPYC).", "Together these used 18 vCPU-minutes."]}}